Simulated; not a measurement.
{"formula": "PtCu3", "space_group": "Pm-3m", "property": "relaxed structure and ground state", "method": {"name": "PBE", "program": "dft", "in_general": "The crystal is relaxed with density functional theory in a plane-wave PAW code, using PBE, a GGA functional, with spin. DFT starts from a learned potential's guess (PET-MAD or PET-OMat) where that lies near the starting structure, and from the starting structure too where the guess goes far. A few collinear magnetic orders are tried wherever a moment survives, and the relaxation keeps the starting symmetry unless such an order lowers it. All this is at 0 K, for perfectly ordered crystals, without zero-point energy, spin–orbit coupling, a Hubbard U or long-range dispersion forces."}, "values": {"volume_Å3_per_atom": 12.95, "density_g_per_cm3": 12.37, "formation_energy_eV_per_atom": -0.135, "band_gap_eV": 0.0, "magnetic_order": "none"}, "structure": {"cell": {"a": 3.727}, "sites": [["Pt", "1a", 0, 0, 0], ["Cu", "3c", 0, 0.5, 0.5]], "relaxed_in": "PBE", "starting_structure": "a calculated one from the Materials Project", "before_relaxation": {"space_group": "Pm-3m", "cell": {"a": 3.683}, "sites": [["Pt", "1a", 0, 0, 0], ["Cu", "3c", 0, 0.5, 0.5]]}}, "notes_on_the_results": {"notes": ["Relaxed PtCu₃: space group Pm-3m, 4 atoms in the primitive cell, 12.95 Å³ per atom, 12.37 g/cm³", "Neighbours: Pt has 12 Cu at 2.64 Å [cuboctahedron]. Cu has 4 Pt at 2.64 Å and 8 Cu at 2.64 Å [cuboctahedron]. The shortest Pt–Pt distance is 3.73 Å.", "Formation energy: −0.135 eV per atom, from fcc Pt (space group Fm-3m) and fcc Cu (space group Fm-3m).", "Magnetism: no moments. No lower state came from starting with parallel spins.", "Band gap (PBE): none, so it is a metal. The density of states at the Fermi level, averaged over about 0.1 eV, is 0.44 per eV per atom."]}, "run_times": {"this_calculation": ["PBE single point, 4 runs (4 atoms): from 3 s (686 k-points, light settings) to 4 s (686 k-points, spin-polarised, light settings) on 4 vCPUs (AMD EPYC), summing to 15 s.", "PBE relaxation, 2 runs (4 atoms): 5 s (686 k-points, 5 steps) and 8 s (4,394 k-points, 4 steps) on 4 vCPUs (AMD EPYC).", "PBE single point with band energies (4 atoms, 864 k-points, bands at 146 k-points): 5 s on 4 vCPUs (AMD EPYC).", "Together these used 2.2 vCPU-minutes."]}}